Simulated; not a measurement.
{"formula": "MgPd6Bi", "space_group": "P4/mmm", "property": "Bader charges", "method": {"name": "r²SCAN, with Bader's analysis of the density", "program": "our DFT code", "known_error": "In our tests on over 100 crystals, our DFT code's and VASP's mean charges of an element differed by 0.01 e in the median, and by about 0.3 e at most, in perchlorates, where our DFT code's match a calculation with all the electrons."}, "notes": ["A Bader charge is not an oxidation state: in a salt it's usually smaller, and in an alloy it also counts how the atoms share the space.", "Our own script averages the atoms' charges, and gives any maximum of the density on a bond between two like atoms of a non-metal or metalloid to those atoms.", "Electrons between the atoms, as in an electride, count as an atom's unless the density has a maximum there.", "The values leave out spin–orbit coupling."], "structure": {"cell": {"a": 5.653, "c": 4.05}, "sites": [["Mg", "1a", 0, 0, 0], ["Pd", "2f", 0, 0.5, 0], ["Pd", "4k", 0.2438, 0.2438, 0.5], ["Bi", "1c", 0.5, 0.5, 0]], "relaxed_in": "r²SCAN", "starting_structure": "a calculated one from the Alexandria database"}, "values": {"mean_charges_e": {"Mg": 1.61, "Pd": -0.4, "Bi": 0.76}, "mean_basin_volumes_Å3": {"Mg": 5.5, "Pd": 17.7, "Bi": 17.9}}, "ground_state": {"method": "r²SCAN", "program": "our DFT code", "energy_above_hull_meV_per_atom": 0, "magnetic_order": "none"}, "run_times": {"this_property": ["Our DFT code, r²SCAN single point with Bader charges (8 atoms, 686 k-points): 21 s on 4 vCPUs (AMD EPYC)."]}}